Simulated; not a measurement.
{"formula": "Cu6Sn5", "space_group": "C2/c", "property": "relaxed structure and ground state", "method": {"name": "optB86b-vdW", "program": "VASP 6.6.1", "in_general": "The crystal is relaxed with density functional theory in VASP, a plane-wave PAW code, using optB86b-vdW, a nonlocal van der Waals functional, with spin. DFT starts from a learned potential's guess (PET-MAD or PET-OMat) where that lies near the starting structure, and from the starting structure too where the guess goes far. A few collinear magnetic orders are tried wherever a moment survives, and the relaxation keeps the starting symmetry unless such an order lowers it. All this is at 0 K, for perfectly ordered crystals, without zero-point energy, spin–orbit coupling or a Hubbard U. VASP gives the energies, forces and stresses, and our own optimiser moves the atoms and the cell, with the stress corrected for the finite cutoff."}, "values": {"volume_Å3_per_atom": 17.93, "density_g_per_cm3": 8.21, "formation_energy_eV_per_atom": -0.026, "band_gap_eV": 0.0, "magnetic_order": "none"}, "structure": {"cell": {"a": 11.036, "b": 7.317, "c": 9.88, "beta": 98.65}, "sites": [["Cu", "4a", 0, 0, 0], ["Cu", "4e", 0, 0.1599, 0.25], ["Cu", "8f", 0.1015, 0.4718, 0.2036], ["Cu", "8f", 0.1933, 0.0052, 0.8901], ["Sn", "4e", 0, 0.7989, 0.25], ["Sn", "8f", 0.108, 0.3375, 0.4716], ["Sn", "8f", 0.2137, 0.1541, 0.1425]], "relaxed_in": "optB86b-vdW", "starting_structure": "a measured one from the Crystallography Open Database", "before_relaxation": {"space_group": "C2/c", "cell": {"a": 11.036, "b": 7.288, "c": 9.841, "beta": 98.81}, "sites": [["Cu", "4a", 0, 0, 0], ["Cu", "4e", 0, 0.1667, 0.25], ["Cu", "8f", 0.1, 0.4862, 0.2], ["Cu", "8f", 0.1959, 0.0069, 0.8917], ["Sn", "4e", 0, 0.8057, 0.25], ["Sn", "8f", 0.1083, 0.3472, 0.4666], ["Sn", "8f", 0.2116, 0.1667, 0.1442]]}}, "measured": ["Measured at an unlisted temperature: a = 11.036 Å, b = 7.288 Å, c = 9.841 Å and β = 98.81° (Larsson et al., Acta Crystallographica B, 1994; COD 2101211). The relaxed volume is 0.8% larger. In the measured cell, the relaxed fractional coordinates put every atom within 0.12 Å of its measured place."], "notes_on_the_results": {"notes": ["Relaxed Cu₆Sn₅: space group C2/c, 22 atoms in the primitive cell, 17.93 Å³ per atom, 8.21 g/cm³", "Neighbours: Cu1 has 4 Cu (2 at 2.54 and 2 at 2.73 Å) and 6 Sn (2 at 2.77, 2 at 2.80 and 2 at 2.88 Å). Cu2 has 6 Cu (2 at 2.61, 2 at 2.65 and 2 at 2.73 Å) and 5 Sn (1 at 2.64, 2 at 2.67 and 2 at 2.73 Å). Cu3 and Cu4 have 3 Cu at 2.54 to 2.65 Å and 6 Sn at 2.69 to 2.85 Å. Sn1 has 7 Cu at 2.64 to 2.88 Å and 4 Sn (2 at 3.31 and 2 at 3.35 Å). Sn2 has 7 Cu at 2.67 to 2.85 Å and 3 Sn (1 at 3.31, 1 at 3.34 and 1 at 3.35 Å). Sn3 has 7 Cu at 2.70 to 2.80 Å and 3 Sn (1 at 3.34 and 2 at 3.35 Å).", "Formation energy: −0.026 eV per atom, from fcc Cu (space group Fm-3m) and white Sn (space group I4_1/amd; optB86b-vdW puts this form 23 meV per atom lower than grey Sn).", "Magnetism: no moments. No lower state came from starting with parallel spins.", "Band gap (optB86b-vdW): none, so it is a metal. The density of states at the Fermi level, averaged over about 0.1 eV, is 0.35 per eV per atom."]}, "run_times": {"this_calculation": ["The learned potential PET-MAD, first guess at the structure, which DFT may not use (22 atoms): 21 s on 4 vCPUs (Intel Xeon).", "VASP, optB86b-vdW single point, 4 runs (22 atoms): from 1.9 min (16 k-points, spin-polarised, light settings) to 7.3 min (120 k-points) on 32 vCPUs, summing to 20 min.", "The learned potential PET-OMat, finite-difference Hessian to precondition DFT's relaxation, 2 runs (22 atoms): 10 to 11 s each on 4 vCPUs (AMD EPYC).", "VASP, optB86b-vdW relaxation, 2 runs (22 atoms, 3 steps): 6.7 min (48 k-points) and 18 min (120 k-points) on 32 vCPUs.", "VASP, optB86b-vdW single point with band energies (22 atoms, 120 k-points, bands at 103 k-points): 19 min on 32 vCPUs (AMD EPYC).", "Together these used 34 vCPU-hours."]}}